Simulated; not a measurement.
{"formula": "Ag2HgO2", "space_group": "P4_32_12", "property": "quasiparticle band gap", "method": {"name": "G₀W₀ from r²SCAN with the DFT code's correction for the incomplete basis, without phonons or spin–orbit coupling, but for the values that name the coupling", "program": "The DFT code, with the basis correction from", "known_error": "In our tests on 29 compounds of Ag, G₀W₀ from r²SCAN with the basis correction and the self-energy's diagonal alone missed 16 measured band gaps by 0.2 eV on average (by 7% in the median) and by 0.4 at worst, and was too wide in 4 and too narrow in 12. It lay from 0.27 eV below to 0.70 eV above the 13 measured optical gaps, which excitons can lower, and differed from them by 9% in the median. Spin–orbit coupling was included in those tests."}, "notes": ["For the gap with spin–orbit coupling, each band edge is moved as the coupling moves it in r²SCAN."], "values": {"band_gap_eV": 1.43, "gap_type": "direct", "valence_top_at": "Γ", "conduction_bottom_at": "Γ", "least_direct_gap_eV": 1.43, "numerical_error_eV": 0.25, "quasiparticle_weight_at_valence_top": 0.73, "quasiparticle_weight_at_conduction_bottom": 0.75, "gap_between_the_same_states_in_r²SCAN_eV": 0.69, "gap_between_the_same_states_with_bare_exchange_eV": 6.5, "band_gap_with_spin_orbit_eV": 1.42, "least_direct_gap_with_spin_orbit_eV": 1.42}, "structure": {"cell": {"a": 6.222, "c": 8.371}, "sites": [["Ag", "8b", 0.0015, 0.2456, 0.1221], ["Hg", "4a", 0.7888, 0.7888, 0], ["O", "8b", 0.1233, 0.2519, 0.7334]], "relaxed_in": "r²SCAN", "starting_structure": "a measured one from the Crystallography Open Database"}, "ground_state": {"method": "r²SCAN", "program": "dft", "energy_above_hull_meV_per_atom": 0, "band_gap_eV": 0.69, "band_gap_with_spin_orbit_eV": 0.68, "magnetic_order": "none"}, "notes_on_the_results": {"notes": ["On 32 k-points, with the screening and the empty bands cut off at 100 eV, G₀W₀'s gap is an unconverged 1.34 eV between the final edge states. Extrapolating the mesh, from 16 and 32 points, changes that by −0.01 eV. The DFT code's own correction for the incomplete basis, taken from two further runs on that finer mesh, one without it and one with it and with the program's own choice of bands and screening cutoff, changes it by +0.10 eV. The numerical error is about ±0.25 eV, mostly from the basis. The basis's share of that error isn't measured for this crystal, but is taken as 40% of the correction, and at least 0.25 eV.", "The compact d levels of Ag and Hg converge very slowly with the basis in GW, so where they form a band edge, the gap rests on the DFT code's correction for that basis, and may be off by a few tenths of an eV. Its accuracy isn't established for Hg, where the error may be larger.", "Spin–orbit coupling changes r²SCAN's gap by under 0.02 eV.", "As is usual, this G₀W₀ takes only the self-energy's diagonal, and linearises the quasiparticle equation. The weights Z are from the runs without the basis correction.", "The DFT code gives the quasiparticle levels and their correction for the basis, and our own scripts extrapolate them in k-points and interpolate them onto a denser mesh of k-points."]}, "run_times": {"this_property": ["G₀W₀@r²SCAN quasiparticle energies with their ground state, 2 runs (20 atoms, 876 bands, 100 eV screening cutoff): 40 s (16 k-points) and 84 s (32 k-points) on 16 vCPUs (Intel Xeon).", "r²SCAN single point with band energies (20 atoms, 72 k-points, bands at 4 k-points): 49 s on 4 vCPUs (Intel Xeon).", "G₀W₀@r²SCAN quasiparticle energies without the basis correction, with their ground state (20 atoms, 32 k-points, 876 bands, 100 eV screening cutoff): 10 min on 4 vCPUs (Intel Xeon).", "G₀W₀@r²SCAN quasiparticle energies with the basis correction, with their ground state (20 atoms, 32 k-points, 591 bands, 100 eV screening cutoff): 10 min on 4 vCPUs (Intel Xeon).", "r²SCAN+SOC single point with band energies (20 atoms, 54 k-points, with a search for the band edges over many further k-points): 48 s on 16 vCPUs (Intel Xeon).", "Together these used 2.2 vCPU-hours."]}}